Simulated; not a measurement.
{"formula": "ScOF", "space_group": "Pbca", "property": "effective masses", "method": {"name": "r²SCAN without spin–orbit coupling or phonons, as the bare bands' conductivity masses, averaged over each edge's carriers at 300 K", "program": "The DFT code and BoltzTraP2 26.3.1"}, "notes": ["A carrier's mass is the harmonic mean over directions.", "The distance to the next band is the least at one k-point, among the states within 0.1 eV of the edge.", "Coordinates of k are in the reciprocal axes of the conventional cell.", "The remaining notes are on the crystal's structure and ground state.", "The gap in r²SCAN is typically 20 to 30% too narrow, by our tests."], "caution": "Some of these results are doubtful; see the notes after them.", "structure": {"cell": {"a": 5.309, "b": 10.119, "c": 10.003}, "sites": [["Sc", "8c", 0.1366, 0.0353, 0.1381], ["Sc", "8c", 0.1552, 0.236, 0.3905], ["O", "8c", 0.0911, 0.6267, 0.5062], ["O", "8c", 0.0997, 0.6532, 0.243], ["F", "8c", 0.103, 0.6192, 0.9911], ["F", "8c", 0.1409, 0.0949, 0.7635]], "relaxed_in": "r²SCAN", "starting_structure": "a calculated one from the Open Quantum Materials Database"}, "values": {"electron_mass_mₑ": 4.7, "electron_masses_by_direction_mₑ": {"along c": 3.7, "along a": 4.7, "along b": 6.5}, "electron_density_of_states_mass_mₑ": 6.7, "effective_density_of_conduction_states_at_300_K_per_cm3": 4.3e+20, "conduction_bottom_at": "near k = (0, 0.39, 0)", "distance_to_the_next_conduction_band_eV": 0.0, "hole_mass_mₑ": 2.4, "hole_masses_by_direction_mₑ": {"along a": 0.96, "along c": 8.3, "along b": 11}, "hole_density_of_states_mass_mₑ": 4.1, "effective_density_of_valence_states_at_300_K_per_cm3": 2.1e+20, "valence_top_at": "Γ", "distance_to_the_next_valence_band_eV": 0.0}, "ground_state": {"method": "r²SCAN", "program": "dft", "energy_above_hull_meV_per_atom": 27, "magnetic_order": "none"}, "notes_on_the_results": {"notes": ["The remaining notes are on the crystal's structure and ground state.", "The crystal lies 27 meV per atom above another structure of this formula, one from the Materials Project in space group P2_1/c."], "on_the_method": {"known_error": "We have no test on bands as narrow as its electrons', whose masses depend strongly on the functional, and whose real carriers often hop as small polarons, while in our tests the holes' masses of nine semiconductors were 13% off HSE06's."}}, "run_times": {"this_property": ["r²SCAN single point with band energies, 5 runs (48 atoms, 24 k-points): from 21 s (bands at 24 k-points) to 3.2 min (bands at 320 k-points) on 16 vCPUs (Intel Xeon), summing to 7.8 min.", "r²SCAN single point with band energies (48 atoms, 24 k-points, bands at 1 k-point): 34 s on 4 vCPUs (Intel Xeon).", "BoltzTraP2, band interpolation and Boltzmann transport (48 atoms, 24 bands, 379 irreducible k-points): 9 s on 4 vCPUs (AMD EPYC).", "Together these used 2.1 vCPU-hours."]}}